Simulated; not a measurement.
{"formula": "Sc2RuZn2", "space_group": "I4/mmm", "property": "optical response and colour of a metal", "method": {"name": "r²SCAN", "program": "dft", "known_error": "In our tests on 21 metals, its reflectance near 633 nm missed the measured one by 4 percentage points in the median, but by 19 to 28 in copper, TiN and AuAl₂, and in an earlier test by 38 in VN."}, "notes": ["The spectrum is that of independent particles, without local fields or spin–orbit coupling. The free electrons' damping isn't calculated, but taken as 0.1 eV. The transitions between bands are smeared by 0.1 eV, and their lifetimes, which would smooth peaks and dips, are left out.", "A reflectance is a flat surface's at normal incidence, and the colour is that of its mirror reflection in daylight. They and ε are means over polarisations. The film is free-standing and has that mean ε, and the sunlight is AM1.5G. The sphere is far smaller than the wavelength, and a value for a range is a mean over photon energy.", "The lowest plasmon is taken as the first energy at which ε₁ rises through zero with an ε₂ under 2, or under 5 if that zero is sharp. The strongest peak of energy loss can lie far higher. Over 8 eV ε₁ often grazes zero, so the plasmon can be many eV wide, and another zero could have counted. Its energy hasn't been tested against measurement."], "values": {"unscreened_plasma_energy_of_free_electrons_eV": 4.63, "least_unscreened_plasma_energy_over_polarisations_eV": 3.96, "polarisation_of_plasmon_and_onset": "along c", "lowest_plasmon_eV": 12.88, "interband_onset_eV": null, "reflectance_percent": {"450 nm": 53, "550 nm": 61, "633 nm": 61, "650 nm": 61}, "permittivity_at_633_nm": {"ε1": 0.77, "ε2": 29}, "interband_ε2": {"0.5 eV": 9.1, "0.75 eV": 38, "1 eV": 30, "1.25 eV": 28, "1.5 eV": 32, "2 eV": 28, "3 eV": 15, "5 eV": 9.0}, "colour_CIELAB": {"L*": 82, "a*": -2, "b*": 6, "C*": 7}, "sunlight_absorbed_by_an_opaque_piece_percent": 40, "daylight_through_a_10_nm_film_percent": 17, "width_of_hyperbolic_range_eV": 0.0, "absorption_of_a_small_sphere_in_water_um2_per_um3": {"400 to 700 nm": 14, "700 to 1350 nm": 3.6}, "mean_interband_ε2_from_800_to_2500_nm": 29}, "structure": {"cell": {"a": 3.229, "c": 16.26}, "sites": [["Sc", "4e", 0, 0, 0.4066], ["Ru", "2a", 0, 0, 0], ["Zn", "4e", 0, 0, 0.2103]], "relaxed_in": "r²SCAN", "starting_structure": "a calculated one, made by putting other elements into a structure from the Materials Project or the Crystallography Open Database and relaxing it with the learned potential PET-OMat"}, "ground_state": {"method": "r²SCAN", "program": "dft", "energy_above_hull_meV_per_atom": 44, "magnetic_order": "none"}, "notes_on_the_results": {"notes": ["The free electrons' plasma energy is 4.63 eV (4.0 across c and 5.7 along c). The plasmon is given for light polarised along c, where the crystal conducts best. That polarisation's ε₁ first rises through zero at 3.00 eV, but with an ε₂ of 9.5 that is too damped to count as a plasmon. The lowest zero that is sharp, or has little loss, is the plasmon at 12.88 eV.", "Up to 8 eV, the mean ε₂ of the transitions between bands has local peaks of 37 at 0.8 eV, 32 at 1.6 eV and 16 at 4.2 eV. For light polarised along c, the ε₂ of the transitions between bands is already over 1 at 0.3 eV, the lowest energy that is looked at, so no onset is given. A clear window, in which it stays under 1 just above the plasmon, is looked for only where the plasmon lies under 5 eV.", "At 633 nm, by axis, ε is 5.5 + 35i across c and −8.7 + 17i along c. Depending on the polarisation, it reflects 60% across c and 63% along c, a contrast of 3 points.", "The absorption of a small sphere of it in water has no strong, clear peak between 0.5 and 5 eV, but rises to 53 μm² per μm³ by 5 eV. The sphere's plasmon needs ε₁ near −3.5 and a small ε₂.", "From 0.62 eV to 2.13 eV, ε₁ is negative for one polarisation and positive for another, and that is the widest of several such stretches. But to count as hyperbolic it has to be larger in size than ε₂ in both, and no such range is 0.05 eV wide. Within that stretch it comes nearest at 0.95 eV, where ε is 20 + 26i across c and −39 + 50i along c."]}, "run_times": {"this_property": ["r²SCAN single point with independent-particle optics (5 atoms, 675 k-points, 73 bands, k·p interpolation between the k-points): 36 s on 4 vCPUs (AMD EPYC)."]}}